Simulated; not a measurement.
{"material": "Pt on AlAs(001)", "family": "semiconductors under one contact", "design": {"semiconductor": "AlAs", "face": "(001)", "contact": "Pt"}, "name": "Pt on AlAs(001)", "semiconductor": "AlAs", "semiconductor_face": "(001)", "contact": "Pt", "contact_structure": "fcc", "contact_space_group": "Fm-3m", "spin": "none, so any magnetic order is left out", "terminating_element": null, "segregated_element": null, "method": "Periodic cells of alternating semiconductor and contact, each with two interfaces and its own orientation of the contact, which takes the strain. The learned potential PET-MAD chose each cell's endings and arrangement. Our DFT code then relaxed all but the semiconductor's middle in r²SCAN (PAW, 480 eV). A barrier joins r²SCAN's Fermi level to the bulk's HSE06 band edges through the electrostatic potential in that middle, with spin–orbit coupling in the valence edge. It and the interface energy are means of the cell's two interfaces. The interface energy is against the bulk semiconductor and the strained contact, whose strain energy is the learned potential's, at the chemical potentials given, which are in the middle of any range that is left free, and against the pure element for any added atoms. That with no reservoir has each cell at the potentials that favour it least, of those that the two crystals allow. A relaxation has settled once its forces are under 0.12 eV/Å and the next step promises under 0.03 eV, or once they are under 0.35 eV/Å and two steps have gained under 0.03 eV.", "check_against_measurements": {"summary": "The calculated electron barriers were compared with 84 published values, for cleanly laid metals and a few silicides on 16 semiconductors, and their difference between two semiconductors under one contact was 0.42 eV off (root mean square), or 0.38 eV without two partly finished cases. Diamond, SiC, GaN and ZnO were then set aside, as their barriers had been 0.6 to 1.2 eV off in separate checks of changing the contact, and on the other eleven it was 0.30 eV off, against 0.58 eV for predicting none, with barriers that were 0.16 eV too low on average, and nearly 0.4 eV on ZnS, ZnTe and CdTe. The difference between two contacts on one III–V crystal was worse than predicting none, and so was that between two nitrides or other such compounds on Si or Ge. On Ge, counting a later comparison, six of the seven contacts that were calculated under 0.35 eV measure 0.49 to 0.60. The ordered alloys, InAs, GaSb, AlSb, AlP, BP, BAs, BeTe, CdSe, the polar faces of CdS, compound contacts on any of these but Si and Ge, hole barriers, interface energies and the effect of changing the face are unchecked.", "properties": {"electron barrier": {"bar": "missed, with an error in a change of 0.42 eV, against a bar of 0.40 and 1.50 for predicting no change, once two partly finished cases are counted", "least_change_taken_as_resolved": "0.45 eV"}}, "failed": {"a barrier's change between two contacts on one III–V crystal": "an error in a change of 0.22 eV, against a bar of 0.40 and 0.17 for predicting no change", "a barrier's change between two nitrides or other such compounds on Si or Ge": "an error in a change of 0.36 eV, against a bar of 0.40 and 0.26 for predicting no change"}}, "notes": ["arsenic's chemical potential is against its layers as r²SCAN relaxed them, which lie much further apart than in grey arsenic", "every interface is clean and at 0 K; the search lets the outer 3 to 4 Å of each crystal mix, which for a reactive metal can take up most or all of the contact, as that may be only 11 Å thick", "the search is short and can miss the lowest arrangement, and the barriers have no image lowering or band bending", "the k-mesh is shifted to leave out the zone's centre, so states at a band's very edge aren't sampled; a negative barrier means that the Fermi level lies in the band, and its size is rough", "VASP supplied the band edges' small steps from the k-mesh to the true extrema, and the spin–orbit shift"], "caution": "Some of these results are doubtful; see the notes after them.", "electron_barrier_eV": 1.04, "hole_barrier_eV": 0.95, "hse06_band_gap_eV": 1.99, "interface_energy_J_per_m2": -1.58, "interface_energy_with_no_reservoir_J_per_m2": -1.08, "values_are": "means over the cells", "cells_without_a_result": 0, "barrier_standard_error_eV": 0.07, "barrier_standard_error_is": "from these cells' scatter", "chemical_potentials_against_the_elements_eV": {"Al": -0.63, "As": -0.63, "Pt": 0.0}, "cells": [{"contact_face": "(100)", "contact_strains_percent": [-4.0, -4.0], "area_angstrom2": 64.4, "formula": "Al42As36Pt64", "electron_barrier_eV": 1.01, "hole_barrier_eV": 0.98, "interface_energy_J_per_m2": -1.93, "rough_electron_barriers_at_the_semiconductors_upper_and_lower_faces_from_the_field_in_its_middle_eV": [0.85, 1.17], "k_mesh": [4, 4, 1], "largest_force_eV_per_angstrom": 0.049, "relaxation_settled": true, "thickest_mixed_layer_angstrom": 5.1, "contact_atoms": 64, "contact_atoms_over_3.6_angstrom_from_the_semiconductors": 19, "structure_from_the_learned_potential": {"lattice_angstrom": [[8.028, 0.0, 0.0], [0.0, 8.028, 0.0], [3.598, -1.919, 41.115]], "species": ["Al", "Pt", "Pt", "Pt", "Pt", "Pt", "Pt", "Pt", "Pt", "Al", "Al", "Al", "Al", "Pt", "Pt", "Pt", "Pt", "Pt", "Pt", "As", "Pt", "Pt", "As", "Pt", "As", "As", "Pt", "Al", "Al", "Al", "Al", "As", "As", "As", "As", "Al", "Al", "Al", "Al", "As", "As", "As", "As", "Al", "Al", "Al", "Al", "As", "As", "As", "As", "Al", "Al", "Al", "Al", "As", "As", "As", "As", "Al", "Al", "Al", "Al", "As", "As", "As", "As", "Al", "Al", "Al", "Al", "As", "As", "As", "As", "Al", "Al", "Al", "Al", "As", "As", "As", "As", "Al", "Al", "Al", "Al", "As", "As", "Pt", "Pt", "As", "Pt", "Pt", "Pt", "Pt", "As", "Pt", "Pt", "Pt", "Al", "Pt", "Al", "Pt", "Al", "Al", "Pt", "Pt", "Pt", "Pt", "Pt", "Pt", "Pt", "Pt", "Al", "Pt", "Pt", "Pt", "Pt", "Pt", "Pt", "Pt", "Pt", "Pt", "Pt", "Pt", "Pt", "Pt", "Pt", "Pt", "Pt", "Pt", "Pt", "Pt", "Pt", "Pt", "Pt", "Pt", "Pt", "Pt", "Pt", "Pt"], "cartesian_positions_angstrom": [[0.084, 4.016, -16.595], [2.603, 1.118, -16.36], [7.958, 6.56, -16.338], [2.599, 6.452, -16.379], [5.298, 1.207, -16.29], [2.687, 3.809, -16.3], [5.303, 6.579, -16.196], [5.545, 3.914, -16.151], [7.936, 1.517, -16.128], [3.76, 7.598, -14.569], [1.54, 2.515, -14.52], [6.657, 5.53, -14.379], [6.445, 2.492, -14.353], [1.178, 5.049, -14.32], [1.098, 7.923, -14.306], [3.95, 2.024, -14.043], [4.074, 5.02, -14.035], [6.396, 0.032, -13.724], [6.219, 4.043, -12.435], [0.566, 3.73, -12.323], [2.612, 6.846, -12.314], [1.663, 1.513, -12.151], [4.481, 0.376, -12.14], [8.012, 6.151, -11.739], [7.562, 0.516, -11.61], [4.087, 5.068, -11.441], [4.086, 2.622, -11.373], [6.192, 5.849, -10.104], [1.733, 6.165, -10.023], [5.92, 1.914, -9.97], [2.317, 2.115, -9.814], [5.937, 7.881, -8.579], [6.148, 3.932, -8.518], [1.986, 4.154, -8.523], [1.98, 0.061, -8.492], [4.064, 4.032, -7.16], [7.954, 0.017, -7.135], [3.995, 7.986, -7.082], [0.039, 4.028, -7.038], [4.018, 5.991, -5.67], [4.014, 2.013, -5.713], [8.024, 6.056, -5.672], [8.025, 1.997, -5.673], [6.021, 2.007, -4.257], [6.021, 6.021, -4.257], [2.007, 2.007, -4.257], [2.007, 6.021, -4.257], [6.021, 4.014, -2.838], [6.021, 0.0, -2.838], [2.007, 4.014, -2.838], [2.007, 0.0, -2.838], [0.0, 0.0, -1.419], [0.0, 4.014, -1.419], [4.014, 0.0, -1.419], [4.014, 4.014, -1.419], [0.0, 2.007, 0.0], [0.0, 6.021, 0.0], [4.014, 2.007, 0.0], [4.014, 6.021, 0.0], [2.007, 6.021, 1.419], [2.007, 2.007, 1.419], [6.021, 6.021, 1.419], [6.021, 2.007, 1.419], [2.007, 0.0, 2.838], [2.007, 4.014, 2.838], [6.021, 0.0, 2.838], [6.021, 4.014, 2.838], [4.014, 4.014, 4.257], [4.014, 0.0, 4.257], [8.028, 4.014, 4.257], [8.028, 0.0, 4.257], [3.994, 6.016, 5.71], [4.023, 2.009, 5.675], [8.053, 6.018, 5.685], [8.014, 2.011, 5.685], [6.041, 5.994, 7.063], [2.013, 2.041, 7.061], [6.009, 2.002, 7.11], [1.991, 5.995, 7.162], [1.95, 0.06, 8.507], [6.033, 7.974, 8.504], [6.087, 4.029, 8.53], [2.014, 3.964, 8.588], [3.99, 0.134, 9.853], [4.093, 4.154, 9.999], [7.993, 0.29, 9.994], [0.022, 3.734, 10.12], [5.147, 1.909, 11.398], [2.576, 5.906, 11.436], [7.666, 1.934, 11.776], [6.155, 4.314, 11.902], [6.078, 6.674, 12.008], [0.439, 7.308, 12.189], [3.814, 7.887, 12.279], [3.534, 3.624, 12.368], [0.766, 4.583, 12.41], [1.966, 1.647, 12.482], [5.21, 1.748, 13.844], [2.773, 5.873, 14.042], [5.393, 6.768, 14.335], [4.996, 4.229, 14.36], [7.449, 3.314, 14.416], [7.881, 5.901, 14.502], [7.533, 0.444, 14.525], [2.098, 3.368, 14.617], [2.255, 0.339, 14.673], [3.617, 1.895, 16.092], [6.254, 4.918, 16.386], [0.906, 4.616, 16.43], [3.699, 7.254, 16.423], [0.948, 1.92, 16.406], [3.583, 4.555, 16.409], [0.889, 7.251, 16.497], [6.247, 1.967, 16.447], [6.298, 7.47, 16.671], [2.218, 5.955, 18.522], [2.227, 3.261, 18.531], [2.26, 0.62, 18.534], [7.572, 6.022, 18.569], [7.565, 3.344, 18.498], [7.606, 0.668, 18.57], [4.9, 5.966, 18.54], [4.889, 3.292, 18.458], [4.907, 0.628, 18.468], [0.882, 4.649, 20.613], [0.902, 1.987, 20.69], [0.884, 7.332, 20.648], [6.237, 4.655, 20.559], [6.249, 1.977, 20.579], [6.233, 7.331, 20.608], [3.541, 4.642, 20.632], [3.563, 1.966, 20.599], [3.552, 7.32, 20.616], [7.604, 3.299, 22.724], [7.584, 0.62, 22.755], [7.566, 5.952, 22.661], [4.921, 3.296, 22.619], [4.903, 0.631, 22.682], [4.88, 5.99, 22.685], [2.234, 3.345, 22.737], [2.236, 0.671, 22.758], [2.21, 6.025, 22.787]]}, "structure_relaxed_in_r2scan": {"lattice_angstrom": [[8.028, 0.0, 0.0], [0.0, 8.028, 0.0], [3.597, -1.89, 41.26]], "species": ["Al", "Pt", "Pt", "Pt", "Pt", "Pt", "Pt", "Pt", "Pt", "Al", "Al", "Al", "Al", "Pt", "Pt", "Pt", "Pt", "Pt", "Pt", "As", "Pt", "Pt", "As", "Pt", "As", "As", "Pt", "Al", "Al", "Al", "Al", "As", "As", "As", "As", "Al", "Al", "Al", "Al", "As", "As", "As", "As", "Al", "Al", "Al", "Al", "As", "As", "As", "As", "Al", "Al", "Al", "Al", "As", "As", "As", "As", "Al", "Al", "Al", "Al", "As", "As", "As", "As", "Al", "Al", "Al", "Al", "As", "As", "As", "As", "Al", "Al", "Al", "Al", "As", "As", "As", "As", "Al", "Al", "Al", "Al", "As", "As", "Pt", "Pt", "As", "Pt", "Pt", "Pt", "Pt", "As", "Pt", "Pt", "Pt", "Al", "Pt", "Al", "Pt", "Al", "Al", "Pt", "Pt", "Pt", "Pt", "Pt", "Pt", "Pt", "Pt", "Al", "Pt", "Pt", "Pt", "Pt", "Pt", "Pt", "Pt", "Pt", "Pt", "Pt", "Pt", "Pt", "Pt", "Pt", "Pt", "Pt", "Pt", "Pt", "Pt", "Pt", "Pt", "Pt", "Pt", "Pt", "Pt", "Pt", "Pt"], "cartesian_positions_angstrom": [[0.148, 4.048, -16.618], [2.429, 1.04, -16.418], [7.94, 6.604, -16.383], [2.583, 6.383, -16.47], [5.162, 1.232, -16.354], [2.777, 3.731, -16.241], [5.277, 6.576, -16.175], [5.61, 3.927, -16.179], [7.782, 1.582, -16.094], [3.647, 7.448, -14.556], [1.42, 2.515, -14.537], [6.687, 5.507, -14.404], [6.24, 2.533, -14.279], [1.198, 5.052, -14.347], [0.999, 7.916, -14.306], [3.787, 1.859, -14.106], [4.122, 4.897, -13.978], [6.316, 0.059, -13.847], [6.27, 4.092, -12.398], [0.611, 3.787, -12.278], [2.606, 6.876, -12.317], [1.643, 1.49, -12.197], [4.506, 0.376, -12.142], [8.062, 6.133, -11.626], [7.523, 0.474, -11.721], [4.116, 5.139, -11.356], [4.065, 2.697, -11.482], [6.214, 5.913, -10.031], [1.812, 6.122, -9.971], [5.888, 1.934, -10.066], [2.334, 2.146, -9.876], [5.972, 7.956, -8.57], [6.138, 3.929, -8.539], [1.999, 4.126, -8.485], [2.027, 0.08, -8.52], [4.078, 4.019, -7.145], [7.997, 0.03, -7.142], [4.021, 8.005, -7.081], [0.027, 4.02, -7.04], [4.023, 5.998, -5.675], [4.018, 2.014, -5.692], [8.028, 6.06, -5.679], [8.029, 1.998, -5.664], [6.021, 2.007, -4.257], [6.021, 6.021, -4.257], [2.007, 2.007, -4.257], [2.007, 6.021, -4.257], [6.021, 4.014, -2.838], [6.021, 0.0, -2.838], [2.007, 4.014, -2.838], [2.007, 0.0, -2.838], [0.0, 0.0, -1.419], [0.0, 4.014, -1.419], [4.014, 0.0, -1.419], [4.014, 4.014, -1.419], [0.0, 2.007, 0.0], [0.0, 6.021, 0.0], [4.014, 2.007, 0.0], [4.014, 6.021, 0.0], [2.007, 6.021, 1.419], [2.007, 2.007, 1.419], [6.021, 6.021, 1.419], [6.021, 2.007, 1.419], [2.007, 0.0, 2.838], [2.007, 4.014, 2.838], [6.021, 0.0, 2.838], [6.021, 4.014, 2.838], [4.014, 4.014, 4.257], [4.014, 0.0, 4.257], [8.028, 4.014, 4.257], [8.028, 0.0, 4.257], [4.0, 6.017, 5.698], [4.019, 2.014, 5.668], [8.065, 6.021, 5.676], [8.023, 2.015, 5.672], [6.048, 6.004, 7.053], [2.013, 2.059, 7.07], [6.016, 2.02, 7.091], [2.006, 5.992, 7.161], [1.976, 0.065, 8.494], [6.045, 7.999, 8.479], [6.081, 4.044, 8.515], [2.031, 3.977, 8.618], [4.013, 0.203, 9.837], [4.122, 4.144, 10.042], [8.01, 0.302, 9.953], [-0.006, 3.741, 10.096], [5.172, 1.924, 11.387], [2.564, 5.935, 11.443], [7.703, 1.937, 11.752], [6.152, 4.285, 11.92], [6.05, 6.64, 11.968], [0.386, 7.293, 12.125], [3.871, 7.861, 12.248], [3.517, 3.58, 12.407], [0.764, 4.573, 12.404], [2.008, 1.56, 12.428], [5.217, 1.745, 13.858], [2.774, 5.867, 14.03], [5.426, 6.772, 14.318], [4.993, 4.244, 14.347], [7.47, 3.296, 14.426], [7.902, 5.868, 14.509], [7.558, 0.44, 14.527], [2.051, 3.371, 14.607], [2.207, 0.345, 14.656], [3.598, 1.896, 16.041], [6.228, 4.924, 16.384], [0.876, 4.562, 16.518], [3.75, 7.261, 16.377], [0.953, 1.877, 16.477], [3.558, 4.551, 16.407], [0.917, 7.192, 16.475], [6.238, 1.979, 16.434], [6.35, 7.465, 16.672], [2.21, 5.929, 18.546], [2.216, 3.226, 18.578], [2.265, 0.571, 18.533], [7.552, 6.0, 18.604], [7.533, 3.31, 18.545], [7.6, 0.641, 18.614], [4.875, 5.972, 18.554], [4.869, 3.291, 18.459], [4.9, 0.635, 18.439], [0.864, 4.644, 20.694], [0.891, 1.978, 20.758], [0.868, 7.322, 20.738], [6.23, 4.632, 20.635], [6.242, 1.959, 20.625], [6.208, 7.316, 20.648], [3.52, 4.623, 20.648], [3.555, 1.939, 20.633], [3.519, 7.303, 20.649], [7.61, 3.262, 22.845], [7.519, 0.617, 22.818], [7.542, 5.943, 22.79], [4.914, 3.255, 22.668], [4.846, 0.609, 22.778], [4.834, 5.962, 22.708], [2.238, 3.38, 22.827], [2.186, 0.699, 22.841], [2.187, 6.06, 22.908]]}}, {"contact_face": "(100)", "contact_strains_percent": [1.9, 1.9], "area_angstrom2": 80.6, "formula": "Al52As45Pt72", "electron_barrier_eV": 1.1, "hole_barrier_eV": 0.89, "interface_energy_J_per_m2": -1.45, "rough_electron_barriers_at_the_semiconductors_upper_and_lower_faces_from_the_field_in_its_middle_eV": [0.96, 1.24], "k_mesh": [4, 4, 1], "largest_force_eV_per_angstrom": 0.11, "relaxation_settled": true, "thickest_mixed_layer_angstrom": 4.6, "contact_atoms": 72, "contact_atoms_over_3.6_angstrom_from_the_semiconductors": 26, "structure_from_the_learned_potential": {"lattice_angstrom": [[4.014, 8.028, 0.0], [-8.028, 4.014, 0.0], [3.13, -1.951, 39.977]], "species": ["Pt", "Pt", "Pt", "Pt", "Pt", "Pt", "Pt", "Pt", "Pt", "Pt", "Al", "Al", "Al", "Al", "Al", "Pt", "Al", "Pt", "Pt", "Pt", "Pt", "Pt", "As", "Pt", "Pt", "Al", "As", "As", "Pt", "Pt", "As", "As", "Al", "Al", "Pt", "Al", "Al", "As", "As", "As", "As", "As", "Al", "Al", "Al", "Al", "Al", "As", "As", "As", "As", "As", "Al", "Al", "Al", "Al", "Al", "As", "As", "As", "As", "As", "Al", "Al", "Al", "Al", "Al", "As", "As", "As", "As", "As", "Al", "Al", "Al", "Al", "Al", "As", "As", "As", "As", "As", "Al", "Al", "Al", "Al", "Al", "As", "As", "As", "As", "As", "Al", "Al", "Al", "Al", "Al", "As", "As", "As", "As", "As", "As", "Al", "Al", "Al", "Al", "As", "Pt", "Pt", "As", "Pt", "As", "As", "Pt", "Al", "Pt", "Pt", "Pt", "Pt", "Pt", "Pt", "Pt", "Al", "Al", "Al", "Al", "Al", "Al", "Pt", "Pt", "Pt", "Pt", "Pt", "Pt", "Pt", "Pt", "Pt", "Pt", "Pt", "Pt", "Pt", "Pt", "Pt", "Pt", "Pt", "Pt", "Pt", "Pt", "Pt", "Pt", "Pt", "Pt", "Pt", "Pt", "Pt", "Pt", "Pt", "Pt", "Pt", "Pt", "Pt", "Pt", "Pt", "Pt", "Pt", "Pt", "Pt", "Pt"], "cartesian_positions_angstrom": [[-0.342, 1.799, -16.255], [0.046, 4.606, -16.22], [0.465, 7.536, -16.191], [-5.182, 8.204, -16.17], [3.329, 7.078, -16.143], [-2.313, 7.89, -16.064], [-2.715, 5.051, -16.072], [-3.181, 2.32, -16.07], [-5.524, 5.446, -16.062], [-1.938, 10.697, -15.905], [-1.35, 3.269, -14.577], [-1.072, 6.208, -14.556], [-7.266, 4.436, -14.5], [-3.75, 9.354, -14.478], [-0.588, 9.054, -14.444], [1.613, 5.866, -14.389], [-4.258, 4.065, -14.331], [-3.91, 6.708, -14.106], [2.075, 8.781, -14.077], [1.192, 3.022, -14.064], [-2.004, 10.628, -13.102], [-2.078, 4.73, -12.72], [0.796, 7.287, -12.542], [-1.659, 7.571, -12.522], [0.357, 1.077, -12.121], [-2.143, 2.124, -12.089], [0.124, 3.775, -11.918], [-4.173, 7.518, -11.85], [-4.671, 5.099, -11.764], [2.172, 5.342, -11.775], [-3.854, 10.794, -11.377], [-4.37, 2.704, -11.2], [-2.509, 5.929, -10.408], [-6.342, 5.728, -9.997], [-0.909, 2.241, -9.992], [-2.148, 10.096, -9.661], [2.203, 6.033, -9.521], [-1.962, 4.089, -8.693], [-2.065, 7.874, -8.67], [2.096, 8.281, -8.603], [-6.017, 7.858, -8.473], [-6.071, 4.034, -8.255], [-0.002, 8.054, -7.228], [-0.038, 4.068, -7.129], [-3.917, 3.975, -7.13], [-3.98, 7.953, -7.092], [3.934, 8.044, -6.967], [0.002, 10.005, -5.707], [-3.986, 5.968, -5.668], [-4.027, 9.981, -5.667], [-0.026, 2.073, -5.649], [0.011, 6.076, -5.717], [2.007, 6.021, -4.257], [-2.007, 2.007, -4.257], [-2.007, 6.021, -4.257], [-2.007, 10.034, -4.257], [-6.021, 6.021, -4.257], [2.007, 8.028, -2.838], [-2.007, 4.014, -2.838], [-2.007, 8.028, -2.838], [-6.021, 4.014, -2.838], [2.007, 4.014, -2.838], [-4.014, 8.028, -1.419], [4.014, 8.028, -1.419], [0.0, 4.014, -1.419], [0.0, 8.028, -1.419], [-4.014, 4.014, -1.419], [-4.014, 10.034, 0.0], [0.0, 2.007, 0.0], [0.0, 6.021, 0.0], [-4.014, 2.007, 0.0], [-4.014, 6.021, 0.0], [-2.007, 6.021, 1.419], [-2.007, 10.034, 1.419], [-6.021, 6.021, 1.419], [2.007, 6.021, 1.419], [-2.007, 2.007, 1.419], [-2.007, 8.028, 2.838], [-6.021, 4.014, 2.838], [2.007, 4.014, 2.838], [2.007, 8.028, 2.838], [-2.007, 4.014, 2.838], [0.0, 4.014, 4.257], [0.0, 8.028, 4.257], [-4.014, 4.014, 4.257], [-4.014, 8.028, 4.257], [0.0, 0.0, 4.257], [0.023, 6.011, 5.676], [-4.016, 2.015, 5.697], [-4.055, 6.029, 5.686], [-3.971, 10.022, 5.68], [-0.01, 2.011, 5.701], [-2.018, 6.054, 7.044], [2.054, 5.85, 7.066], [-2.018, 2.018, 7.12], [-1.989, 10.096, 7.138], [-6.052, 6.106, 7.147], [1.936, 7.871, 8.382], [-2.011, 4.075, 8.486], [-2.019, 8.05, 8.483], [-5.974, 4.117, 8.572], [1.953, 4.013, 8.708], [3.888, 8.035, 9.856], [-0.087, 7.588, 9.961], [-3.942, 7.809, 10.012], [-3.88, 4.329, 10.138], [-0.17, 4.133, 10.184], [-3.363, 1.816, 10.615], [-0.938, 1.896, 11.23], [-3.288, 6.156, 11.682], [-5.694, 5.725, 11.78], [-0.366, 6.072, 11.794], [2.067, 5.618, 11.981], [-2.854, 9.131, 12.017], [-5.045, 2.894, 12.03], [-7.849, 3.98, 12.394], [0.735, 3.576, 12.563], [0.874, 8.781, 12.818], [-2.371, 3.703, 12.802], [2.485, 6.981, 13.964], [-3.112, 7.808, 13.999], [-6.496, 5.392, 14.058], [-2.795, 10.614, 14.09], [-3.733, 5.313, 14.238], [-1.138, 1.838, 14.23], [-0.534, 7.493, 14.356], [-0.751, 4.721, 14.355], [-4.182, 2.384, 14.379], [-5.833, 8.296, 14.454], [1.194, 8.724, 15.817], [-2.424, 3.496, 15.826], [0.779, 5.91, 15.926], [0.379, 3.102, 15.939], [-2.005, 6.244, 15.994], [-5.205, 3.926, 16.014], [-4.797, 6.699, 16.032], [-0.043, 0.285, 16.04], [-4.395, 9.513, 16.067], [-1.585, 9.074, 16.064], [-2.811, 10.752, 18.039], [-3.228, 7.902, 18.016], [-3.614, 5.052, 18.002], [-4.005, 2.272, 17.945], [2.394, 7.123, 17.971], [2.001, 4.33, 18.005], [-6.446, 5.53, 17.993], [-0.394, 7.505, 17.998], [-0.797, 4.684, 17.956], [-1.233, 1.884, 17.957], [-4.407, 9.544, 19.952], [-4.83, 6.703, 19.904], [-5.219, 3.886, 19.921], [-1.6, 9.107, 19.916], [0.795, 5.922, 19.927], [0.389, 3.138, 19.912], [-0.026, 0.325, 19.944], [-2.016, 6.261, 19.892], [-2.401, 3.435, 19.895], [1.198, 8.684, 19.916], [2.018, 4.319, 21.841], [-6.46, 5.548, 21.818], [-2.817, 10.747, 21.823], [-3.193, 7.892, 21.826], [-0.803, 4.692, 21.864], [-1.231, 1.89, 21.888], [2.36, 7.136, 21.893], [-3.612, 5.052, 21.797], [-3.972, 2.237, 21.859], [-0.42, 7.499, 21.868]]}, "structure_relaxed_in_r2scan": {"lattice_angstrom": [[4.014, 8.028, 0.0], [-8.028, 4.014, 0.0], [3.122, -1.938, 39.961]], "species": ["Pt", "Pt", "Pt", "Pt", "Pt", "Pt", "Pt", "Pt", "Pt", "Pt", "Al", "Al", "Al", "Al", "Al", "Pt", "Al", "Pt", "Pt", "Pt", "Pt", "Pt", "As", "Pt", "Pt", "Al", "As", "As", "Pt", "Pt", "As", "As", "Al", "Al", "Pt", "Al", "Al", "As", "As", "As", "As", "As", "Al", "Al", "Al", "Al", "Al", "As", "As", "As", "As", "As", "Al", "Al", "Al", "Al", "Al", "As", "As", "As", "As", "As", "Al", "Al", "Al", "Al", "Al", "As", "As", "As", "As", "As", "Al", "Al", "Al", "Al", "Al", "As", "As", "As", "As", "As", "Al", "Al", "Al", "Al", "Al", "As", "As", "As", "As", "As", "Al", "Al", "Al", "Al", "Al", "As", "As", "As", "As", "As", "As", "Al", "Al", "Al", "Al", "As", "Pt", "Pt", "As", "Pt", "As", "As", "Pt", "Al", "Pt", "Pt", "Pt", "Pt", "Pt", "Pt", "Pt", "Al", "Al", "Al", "Al", "Al", "Al", "Pt", "Pt", "Pt", "Pt", "Pt", "Pt", "Pt", "Pt", "Pt", "Pt", "Pt", "Pt", "Pt", "Pt", "Pt", "Pt", "Pt", "Pt", "Pt", "Pt", "Pt", "Pt", "Pt", "Pt", "Pt", "Pt", "Pt", "Pt", "Pt", "Pt", "Pt", "Pt", "Pt", "Pt", "Pt", "Pt", "Pt", "Pt", "Pt", "Pt"], "cartesian_positions_angstrom": [[-0.349, 1.798, -16.267], [0.033, 4.614, -16.249], [0.469, 7.529, -16.198], [-5.186, 8.203, -16.181], [3.323, 7.061, -16.174], [-2.316, 7.885, -16.071], [-2.708, 5.061, -16.083], [-3.191, 2.337, -16.049], [-5.516, 5.442, -16.075], [-1.953, 10.696, -15.927], [-1.324, 3.275, -14.568], [-1.053, 6.209, -14.556], [-7.255, 4.437, -14.534], [-3.758, 9.363, -14.492], [-0.619, 9.043, -14.473], [1.621, 5.846, -14.394], [-4.245, 4.072, -14.313], [-3.889, 6.703, -14.115], [2.078, 8.782, -14.077], [1.186, 3.032, -14.058], [-2.015, 10.635, -13.121], [-2.068, 4.745, -12.725], [0.81, 7.28, -12.537], [-1.645, 7.594, -12.519], [0.384, 1.044, -12.139], [-2.139, 2.15, -12.101], [0.125, 3.794, -11.895], [-4.162, 7.52, -11.848], [-4.639, 5.125, -11.734], [2.18, 5.343, -11.75], [-3.832, 10.779, -11.377], [-4.38, 2.704, -11.233], [-2.491, 5.938, -10.405], [-6.329, 5.721, -9.997], [-0.904, 2.236, -10.003], [-2.121, 10.106, -9.642], [2.141, 6.012, -9.491], [-1.954, 4.093, -8.7], [-2.06, 7.879, -8.656], [2.091, 8.264, -8.595], [-6.035, 7.834, -8.45], [-6.074, 4.04, -8.235], [0.002, 8.054, -7.212], [-0.046, 4.07, -7.109], [-3.909, 3.984, -7.128], [-3.984, 7.953, -7.09], [3.926, 8.045, -6.961], [0.004, 10.011, -5.703], [-3.985, 5.972, -5.663], [-4.028, 9.981, -5.665], [-0.027, 2.07, -5.641], [0.012, 6.078, -5.704], [2.007, 6.021, -4.257], [-2.007, 2.007, -4.257], [-2.007, 6.021, -4.257], [-2.007, 10.034, -4.257], [-6.021, 6.021, -4.257], [2.007, 8.028, -2.838], [-2.007, 4.014, -2.838], [-2.007, 8.028, -2.838], [-6.021, 4.014, -2.838], [2.007, 4.014, -2.838], [-4.014, 8.028, -1.419], [4.014, 8.028, -1.419], [0.0, 4.014, -1.419], [0.0, 8.028, -1.419], [-4.014, 4.014, -1.419], [-4.014, 10.034, 0.0], [0.0, 2.007, 0.0], [0.0, 6.021, 0.0], [-4.014, 2.007, 0.0], [-4.014, 6.021, 0.0], [-2.007, 6.021, 1.419], [-2.007, 10.034, 1.419], [-6.021, 6.021, 1.419], [2.007, 6.021, 1.419], [-2.007, 2.007, 1.419], [-2.007, 8.028, 2.838], [-6.021, 4.014, 2.838], [2.007, 4.014, 2.838], [2.007, 8.028, 2.838], [-2.007, 4.014, 2.838], [0.0, 4.014, 4.257], [0.0, 8.028, 4.257], [-4.014, 4.014, 4.257], [-4.014, 8.028, 4.257], [0.0, 0.0, 4.257], [0.028, 6.008, 5.667], [-4.013, 2.018, 5.683], [-4.054, 6.024, 5.676], [-3.974, 10.024, 5.669], [-0.011, 2.012, 5.694], [-2.013, 6.03, 7.031], [2.061, 5.857, 7.066], [-2.02, 2.014, 7.116], [-1.99, 10.097, 7.12], [-6.053, 6.086, 7.141], [1.927, 7.884, 8.38], [-2.014, 4.059, 8.494], [-1.994, 8.038, 8.43], [-5.951, 4.105, 8.578], [1.974, 4.0, 8.7], [3.896, 8.051, 9.828], [-0.104, 7.571, 9.953], [-3.904, 7.766, 9.948], [-3.854, 4.307, 10.183], [-0.14, 4.069, 10.166], [-3.382, 1.792, 10.646], [-0.932, 1.89, 11.255], [-3.254, 6.19, 11.688], [-5.65, 5.626, 11.856], [-0.428, 5.986, 11.726], [2.037, 5.65, 12.001], [-2.908, 9.011, 12.019], [-5.124, 2.867, 12.03], [-7.771, 3.947, 12.361], [0.775, 3.562, 12.572], [0.874, 8.825, 12.866], [-2.447, 3.711, 12.81], [2.518, 7.02, 13.952], [-3.144, 7.816, 14.064], [-6.512, 5.403, 14.115], [-2.793, 10.652, 14.168], [-3.722, 5.322, 14.279], [-1.118, 1.843, 14.194], [-0.565, 7.514, 14.367], [-0.745, 4.723, 14.304], [-4.208, 2.412, 14.381], [-5.826, 8.301, 14.468], [1.198, 8.729, 15.818], [-2.414, 3.492, 15.818], [0.793, 5.936, 15.891], [0.372, 3.135, 15.953], [-1.993, 6.236, 16.013], [-5.18, 3.937, 16.07], [-4.804, 6.71, 16.079], [-0.052, 0.295, 16.068], [-4.403, 9.521, 16.105], [-1.577, 9.085, 16.111], [-2.812, 10.764, 18.058], [-3.205, 7.896, 18.047], [-3.612, 5.053, 18.02], [-3.976, 2.271, 17.971], [2.372, 7.138, 17.973], [1.992, 4.351, 18.012], [-6.46, 5.552, 18.011], [-0.388, 7.485, 18.0], [-0.812, 4.676, 17.961], [-1.236, 1.899, 17.948], [-4.415, 9.563, 19.932], [-4.839, 6.709, 19.905], [-5.221, 3.887, 19.922], [-1.588, 9.11, 19.916], [0.79, 5.936, 19.916], [0.387, 3.151, 19.904], [-0.039, 0.342, 19.934], [-2.016, 6.25, 19.897], [-2.399, 3.425, 19.91], [1.2, 8.68, 19.914], [2.0, 4.355, 21.817], [-6.484, 5.548, 21.798], [-2.826, 10.749, 21.803], [-3.212, 7.9, 21.793], [-0.811, 4.689, 21.836], [-1.226, 1.901, 21.887], [2.363, 7.169, 21.884], [-3.626, 5.053, 21.79], [-3.967, 2.235, 21.842], [-0.42, 7.491, 21.858]]}}, {"contact_face": "(110)", "contact_strains_percent": [1.9, -4.0], "area_angstrom2": 64.4, "formula": "Al42As35Pt55", "electron_barrier_eV": 0.86, "hole_barrier_eV": 1.13, "interface_energy_J_per_m2": -1.56, "k_mesh": [4, 4, 1], "largest_force_eV_per_angstrom": 0.08, "relaxation_settled": true, "thickest_mixed_layer_angstrom": 4.1, "contact_atoms": 55, "contact_atoms_over_3.6_angstrom_from_the_semiconductors": 18, "structure_from_the_learned_potential": {"lattice_angstrom": [[8.028, 0.0, 0.0], [0.0, 8.028, 0.0], [-1.317, -0.537, 39.281]], "species": ["Pt", "Pt", "Pt", "Pt", "Pt", "Pt", "Al", "Pt", "Pt", "Pt", "Pt", "Pt", "Al", "Al", "Pt", "Pt", "Pt", "Pt", "As", "Al", "Al", "Pt", "Pt", "As", "Pt", "Pt", "Al", "Al", "As", "Al", "As", "As", "As", "As", "Al", "Al", "Al", "Al", "As", "As", "As", "As", "Al", "Al", "Al", "Al", "As", "As", "As", "As", "Al", "Al", "Al", "Al", "As", "As", "As", "As", "Al", "Al", "Al", "Al", "As", "As", "As", "As", "Al", "Al", "Al", "Al", "As", "As", "As", "As", "Al", "Al", "Al", "Al", "As", "As", "As", "As", "Al", "Al", "Al", "Al", "As", "As", "As", "As", "Pt", "Pt", "Pt", "Al", "Pt", "Al", "Pt", "Pt", "Al", "Al", "Al", "Al", "Pt", "Pt", "Pt", "Pt", "Pt", "Pt", "Pt", "Pt", "Pt", "Pt", "Pt", "Pt", "Pt", "Pt", "Pt", "Pt", "Pt", "Pt", "Pt", "Pt", "Pt", "Pt", "Pt", "Pt", "Pt", "Pt", "Pt", "Pt", "Pt", "Pt"], "cartesian_positions_angstrom": [[1.861, 6.754, -16.375], [5.785, 4.029, -16.368], [1.82, 4.056, -16.332], [5.843, 6.734, -16.322], [1.889, 1.4, -16.29], [5.818, 1.38, -16.285], [3.967, 0.081, -15.017], [7.917, 0.067, -14.958], [7.814, 5.398, -14.908], [3.806, 5.523, -14.848], [7.681, 2.695, -14.794], [3.948, 2.615, -14.714], [5.814, 4.266, -13.857], [1.769, 6.592, -13.818], [1.732, 3.932, -13.587], [5.848, 6.936, -13.535], [2.015, 1.068, -13.486], [5.952, 1.69, -12.71], [7.915, 0.124, -12.447], [3.645, 3.114, -12.275], [7.966, 3.108, -12.156], [3.129, 5.568, -11.952], [0.163, 5.69, -11.82], [4.843, 7.025, -11.357], [5.788, 4.187, -11.363], [3.52, 1.058, -11.096], [5.587, 1.971, -10.147], [1.768, 5.882, -10.006], [1.596, 1.968, -9.977], [6.654, 6.135, -9.909], [5.979, 4.038, -8.595], [1.956, 7.947, -8.517], [6.185, 0.121, -8.525], [1.98, 3.949, -8.472], [4.091, 8.027, -7.19], [7.969, 3.972, -7.12], [4.028, 4.013, -7.11], [0.021, 0.033, -6.999], [4.007, 6.039, -5.72], [4.024, 1.988, -5.716], [8.019, 5.992, -5.69], [8.031, 2.033, -5.634], [6.021, 2.007, -4.257], [6.021, 6.021, -4.257], [2.007, 2.007, -4.257], [2.007, 6.021, -4.257], [6.021, 4.014, -2.838], [6.021, 0.0, -2.838], [2.007, 4.014, -2.838], [2.007, 0.0, -2.838], [0.0, 0.0, -1.419], [0.0, 4.014, -1.419], [4.014, 0.0, -1.419], [4.014, 4.014, -1.419], [0.0, 2.007, 0.0], [0.0, 6.021, 0.0], [4.014, 2.007, 0.0], [4.014, 6.021, 0.0], [2.007, 6.021, 1.419], [2.007, 2.007, 1.419], [6.021, 6.021, 1.419], [6.021, 2.007, 1.419], [2.007, 0.0, 2.838], [2.007, 4.014, 2.838], [6.021, 0.0, 2.838], [6.021, 4.014, 2.838], [4.014, 4.014, 4.257], [4.014, 0.0, 4.257], [8.028, 4.014, 4.257], [8.028, 0.0, 4.257], [4.03, 6.024, 5.698], [4.003, 2.006, 5.703], [8.033, 6.023, 5.666], [8.02, 2.001, 5.664], [2.0, 6.025, 7.088], [6.034, 2.016, 7.099], [1.972, 1.989, 7.106], [6.054, 6.023, 7.113], [1.952, 4.019, 8.495], [6.076, 4.014, 8.539], [6.06, 0.011, 8.54], [1.941, 8.005, 8.551], [3.991, 3.962, 9.824], [4.003, 0.036, 9.864], [0.026, 4.038, 10.04], [8.002, 0.1, 10.074], [3.934, 5.97, 11.173], [4.086, 2.004, 11.276], [0.202, 2.114, 11.518], [7.787, 6.065, 11.529], [5.686, 5.358, 12.726], [6.074, 2.026, 12.736], [2.237, 2.05, 13.026], [2.565, 7.586, 13.195], [2.908, 5.075, 13.241], [6.342, 7.68, 13.257], [0.504, 6.391, 13.875], [4.372, 0.772, 14.406], [4.517, 3.403, 14.465], [0.713, 3.731, 14.521], [0.583, 0.826, 14.696], [4.483, 6.238, 14.858], [6.571, 4.843, 15.397], [6.727, 2.21, 15.431], [6.539, 7.538, 15.722], [2.447, 2.182, 15.805], [2.424, 7.49, 15.818], [2.565, 4.828, 15.893], [4.647, 3.493, 17.086], [0.446, 6.191, 17.16], [0.44, 3.519, 17.166], [4.537, 0.817, 17.241], [0.465, 0.839, 17.293], [4.567, 6.169, 17.324], [6.508, 2.182, 18.6], [2.538, 2.188, 18.609], [6.553, 4.841, 18.616], [2.486, 4.852, 18.639], [6.533, 7.525, 18.68], [2.49, 7.531, 18.685], [4.514, 3.516, 20.027], [0.509, 3.514, 20.067], [4.519, 6.189, 20.125], [0.503, 6.2, 20.073], [4.524, 0.846, 20.087], [0.499, 0.844, 20.153], [2.51, 4.852, 21.509], [6.524, 4.843, 21.495], [2.544, 7.539, 21.561], [6.514, 7.539, 21.548], [2.501, 2.186, 21.516], [6.531, 2.188, 21.52]]}, "structure_relaxed_in_r2scan": {"lattice_angstrom": [[8.028, 0.0, 0.0], [0.0, 8.028, 0.0], [-1.342, -0.548, 39.303]], "species": ["Pt", "Pt", "Pt", "Pt", "Pt", "Pt", "Al", "Pt", "Pt", "Pt", "Pt", "Pt", "Al", "Al", "Pt", "Pt", "Pt", "Pt", "As", "Al", "Al", "Pt", "Pt", "As", "Pt", "Pt", "Al", "Al", "As", "Al", "As", "As", "As", "As", "Al", "Al", "Al", "Al", "As", "As", "As", "As", "Al", "Al", "Al", "Al", "As", "As", "As", "As", "Al", "Al", "Al", "Al", "As", "As", "As", "As", "Al", "Al", "Al", "Al", "As", "As", "As", "As", "Al", "Al", "Al", "Al", "As", "As", "As", "As", "Al", "Al", "Al", "Al", "As", "As", "As", "As", "Al", "Al", "Al", "Al", "As", "As", "As", "As", "Pt", "Pt", "Pt", "Al", "Pt", "Al", "Pt", "Pt", "Al", "Al", "Al", "Al", "Pt", "Pt", "Pt", "Pt", "Pt", "Pt", "Pt", "Pt", "Pt", "Pt", "Pt", "Pt", "Pt", "Pt", "Pt", "Pt", "Pt", "Pt", "Pt", "Pt", "Pt", "Pt", "Pt", "Pt", "Pt", "Pt", "Pt", "Pt", "Pt", "Pt"], "cartesian_positions_angstrom": [[1.859, 6.757, -16.406], [5.802, 4.038, -16.419], [1.842, 4.067, -16.427], [5.869, 6.732, -16.369], [1.892, 1.422, -16.315], [5.824, 1.369, -16.293], [3.915, 0.075, -15.102], [7.946, 0.077, -14.94], [7.815, 5.405, -14.923], [3.835, 5.523, -14.888], [7.649, 2.702, -14.807], [3.993, 2.63, -14.775], [5.805, 4.279, -13.904], [1.792, 6.592, -13.837], [1.772, 3.929, -13.733], [5.773, 7.049, -13.625], [2.066, 1.099, -13.521], [6.008, 1.663, -12.6], [8.003, 0.145, -12.446], [3.654, 3.055, -12.349], [7.964, 3.192, -12.28], [3.1, 5.485, -11.976], [0.148, 5.693, -11.834], [4.762, 7.035, -11.455], [5.755, 4.213, -11.445], [3.532, 1.086, -11.036], [5.605, 2.01, -10.122], [1.768, 5.888, -10.036], [1.616, 1.985, -9.923], [6.576, 6.131, -9.97], [5.975, 4.038, -8.597], [1.957, 7.945, -8.506], [6.171, 0.103, -8.543], [1.977, 3.98, -8.442], [4.09, 8.02, -7.191], [7.958, 3.977, -7.115], [4.036, 4.017, -7.096], [0.007, 0.019, -7.002], [4.011, 6.042, -5.702], [4.021, 1.983, -5.708], [8.016, 5.988, -5.673], [8.029, 2.028, -5.636], [6.021, 2.007, -4.257], [6.021, 6.021, -4.257], [2.007, 2.007, -4.257], [2.007, 6.021, -4.257], [6.021, 4.014, -2.838], [6.021, 0.0, -2.838], [2.007, 4.014, -2.838], [2.007, 0.0, -2.838], [0.0, 0.0, -1.419], [0.0, 4.014, -1.419], [4.014, 0.0, -1.419], [4.014, 4.014, -1.419], [0.0, 2.007, 0.0], [0.0, 6.021, 0.0], [4.014, 2.007, 0.0], [4.014, 6.021, 0.0], [2.007, 6.021, 1.419], [2.007, 2.007, 1.419], [6.021, 6.021, 1.419], [6.021, 2.007, 1.419], [2.007, 0.0, 2.838], [2.007, 4.014, 2.838], [6.021, 0.0, 2.838], [6.021, 4.014, 2.838], [4.014, 4.014, 4.257], [4.014, 0.0, 4.257], [8.028, 4.014, 4.257], [8.028, 0.0, 4.257], [4.033, 6.023, 5.698], [4.004, 2.006, 5.704], [8.039, 6.023, 5.669], [8.023, 1.999, 5.659], [2.008, 6.025, 7.1], [6.041, 2.004, 7.099], [1.968, 1.981, 7.111], [6.058, 6.024, 7.117], [1.957, 4.008, 8.497], [6.112, 4.006, 8.525], [6.064, 0.009, 8.543], [1.943, 8.007, 8.56], [4.024, 3.931, 9.788], [4.009, 0.025, 9.878], [0.04, 4.03, 10.059], [8.001, 0.071, 10.085], [3.914, 5.934, 11.134], [4.104, 2.001, 11.298], [0.191, 2.086, 11.515], [7.758, 6.046, 11.543], [5.647, 5.396, 12.716], [6.088, 2.026, 12.751], [2.221, 2.026, 13.003], [2.544, 7.587, 13.256], [2.9, 5.102, 13.218], [6.34, 7.695, 13.306], [0.507, 6.383, 13.866], [4.354, 0.79, 14.404], [4.509, 3.438, 14.516], [0.736, 3.738, 14.531], [0.583, 0.816, 14.721], [4.477, 6.266, 14.871], [6.582, 4.869, 15.334], [6.744, 2.231, 15.415], [6.525, 7.574, 15.76], [2.436, 2.205, 15.806], [2.425, 7.518, 15.874], [2.608, 4.842, 15.879], [4.688, 3.511, 17.053], [0.427, 6.191, 17.13], [0.423, 3.54, 17.144], [4.532, 0.841, 17.247], [0.457, 0.849, 17.325], [4.598, 6.191, 17.339], [6.48, 2.188, 18.594], [2.549, 2.199, 18.59], [6.56, 4.848, 18.606], [2.475, 4.866, 18.606], [6.529, 7.543, 18.72], [2.491, 7.542, 18.724], [4.497, 3.531, 19.994], [0.497, 3.509, 20.023], [4.506, 6.2, 20.114], [0.5, 6.196, 20.066], [4.525, 0.855, 20.128], [0.47, 0.84, 20.154], [2.506, 4.852, 21.474], [6.503, 4.836, 21.474], [2.52, 7.537, 21.572], [6.504, 7.532, 21.571], [2.494, 2.181, 21.48], [6.524, 2.187, 21.532]]}}, {"contact_face": "(110)", "contact_strains_percent": [1.9, -4.0], "area_angstrom2": 64.4, "formula": "Al43As36Pt54", "electron_barrier_eV": 1.19, "hole_barrier_eV": 0.81, "interface_energy_J_per_m2": -1.37, "rough_electron_barriers_at_the_semiconductors_upper_and_lower_faces_from_the_field_in_its_middle_eV": [1.26, 1.12], "k_mesh": [6, 2, 1], "largest_force_eV_per_angstrom": 0.11, "relaxation_settled": true, "thickest_mixed_layer_angstrom": 2.7, "contact_atoms": 54, "contact_atoms_over_3.6_angstrom_from_the_semiconductors": 19, "structure_from_the_learned_potential": {"lattice_angstrom": [[4.014, 4.014, 0.0], [-8.028, 8.028, 0.0], [1.273, 1.47, 39.225]], "species": ["Pt", "Pt", "Pt", "Pt", "Pt", "Pt", "Pt", "Pt", "Pt", "Pt", "Pt", "Pt", "As", "Al", "Al", "Al", "Al", "Al", "Pt", "Pt", "As", "Pt", "Pt", "Pt", "Pt", "As", "As", "Al", "Al", "Al", "Al", "As", "As", "As", "As", "Al", "Al", "Al", "Al", "As", "As", "As", "As", "Al", "Al", "Al", "Al", "As", "As", "As", "As", "Al", "Al", "Al", "Al", "As", "As", "As", "As", "Al", "Al", "Al", "Al", "As", "As", "As", "As", "Al", "Al", "Al", "Al", "As", "As", "As", "As", "Al", "Al", "Al", "Al", "As", "As", "As", "As", "Al", "Al", "Al", "As", "As", "As", "As", "Pt", "Pt", "Pt", "Al", "Pt", "Al", "Pt", "Pt", "Al", "Al", "Al", "Al", "Al", "Pt", "Pt", "Pt", "Pt", "Pt", "Pt", "Pt", "Pt", "Pt", "Pt", "Pt", "Pt", "Pt", "Pt", "Pt", "Pt", "Pt", "Pt", "Pt", "Pt", "Pt", "Pt", "Pt", "Pt", "Pt", "Pt", "Pt", "Pt", "Pt", "Pt"], "cartesian_positions_angstrom": [[1.397, 5.601, -16.591], [-1.285, 8.29, -16.568], [-6.023, 9.007, -16.594], [-4.019, 11.018, -16.596], [-0.63, 3.581, -16.518], [-3.285, 6.274, -16.507], [-5.719, 6.696, -15.073], [-3.724, 8.712, -14.995], [-0.945, 5.884, -14.95], [1.767, 3.192, -14.927], [-0.199, 1.254, -14.904], [-2.956, 3.95, -14.766], [1.461, 5.557, -14.128], [-1.458, 8.236, -14.112], [-3.461, 6.364, -13.984], [-0.574, 3.629, -13.907], [-3.875, 10.998, -13.808], [-5.918, 8.967, -13.784], [-5.467, 5.978, -12.329], [-1.576, 6.338, -12.262], [-3.651, 4.19, -12.226], [2.425, 4.248, -12.183], [-0.016, 2.515, -11.693], [-4.28, 9.608, -11.706], [-6.864, 8.171, -11.659], [0.122, 4.878, -11.219], [-3.719, 7.274, -11.233], [1.958, 2.156, -10.122], [-1.75, 1.827, -10.091], [-2.337, 10.067, -10.015], [-2.003, 6.074, -9.81], [-2.054, 3.921, -8.613], [-6.087, 8.081, -8.573], [2.071, 3.994, -8.453], [-1.955, 8.118, -8.473], [-0.016, 4.01, -7.154], [-4.041, 8.026, -7.148], [-3.974, 4.025, -7.068], [-7.996, 8.015, -7.044], [-0.003, 2.025, -5.679], [-0.01, 6.005, -5.694], [-4.005, 6.042, -5.684], [-4.012, 10.004, -5.67], [-2.007, 10.034, -4.257], [2.007, 2.007, -4.257], [-2.007, 2.007, -4.257], [-2.007, 6.021, -4.257], [-6.021, 8.028, -2.838], [2.007, 4.014, -2.838], [-2.007, 4.014, -2.838], [-2.007, 8.028, -2.838], [0.0, 8.028, -1.419], [-4.014, 8.028, -1.419], [0.0, 0.0, -1.419], [0.0, 4.014, -1.419], [-4.014, 6.021, 0.0], [-4.014, 10.034, 0.0], [0.0, 2.007, 0.0], [0.0, 6.021, 0.0], [-2.007, 2.007, 1.419], [-2.007, 6.021, 1.419], [-2.007, 10.034, 1.419], [2.007, 2.007, 1.419], [-2.007, 4.014, 2.838], [-2.007, 8.028, 2.838], [-6.021, 8.028, 2.838], [2.007, 4.014, 2.838], [0.0, 0.0, 4.257], [0.0, 4.014, 4.257], [-4.014, 4.014, 4.257], [-4.014, 8.028, 4.257], [-0.026, 1.999, 5.632], [-0.033, 6.034, 5.676], [-3.949, 6.025, 5.698], [-3.993, 10.025, 5.733], [-2.028, 2.005, 7.033], [-6.09, 9.993, 7.065], [-1.91, 9.91, 7.129], [-1.967, 6.102, 7.207], [1.863, 4.013, 8.41], [-6.195, 7.925, 8.481], [-2.013, 3.981, 8.477], [-2.151, 8.078, 8.731], [-4.269, 11.562, 9.852], [-3.999, 4.322, 9.847], [-0.09, 3.995, 9.983], [-4.966, 9.121, 10.313], [0.755, 1.789, 10.787], [-2.768, 5.868, 11.475], [1.363, 5.484, 11.624], [-1.772, 8.121, 11.648], [3.577, 4.155, 12.308], [-0.922, 4.457, 12.352], [-2.632, 10.358, 12.609], [-4.574, 8.566, 12.673], [-3.456, 3.602, 12.688], [1.198, 2.648, 12.956], [-4.31, 5.867, 13.433], [-2.132, 7.767, 14.134], [0.7, 5.014, 14.294], [-6.738, 8.529, 14.358], [-1.22, 2.983, 14.36], [-4.748, 10.48, 14.424], [-1.78, 5.426, 15.042], [0.297, 7.4, 15.106], [-2.37, 10.123, 15.257], [2.976, 4.774, 15.414], [-4.369, 8.063, 15.339], [0.987, 2.785, 15.648], [-1.986, 7.716, 16.761], [-4.001, 5.7, 16.777], [0.546, 5.199, 16.884], [-1.458, 3.16, 16.913], [-4.637, 10.392, 16.961], [-6.697, 8.392, 16.965], [2.953, 4.766, 18.326], [-2.298, 10.038, 18.296], [0.263, 7.47, 18.323], [0.955, 2.77, 18.371], [-4.314, 8.03, 18.305], [-1.744, 5.463, 18.323], [-4.684, 10.414, 19.769], [-2.029, 7.758, 19.804], [0.604, 5.122, 19.776], [-6.7, 8.404, 19.767], [-4.033, 5.75, 19.788], [-1.405, 3.111, 19.785], [-4.37, 8.101, 21.239], [-1.692, 5.427, 21.279], [0.965, 2.759, 21.187], [-2.37, 10.1, 21.245], [0.3, 7.418, 21.263], [2.966, 4.748, 21.188]]}, "structure_relaxed_in_r2scan": {"lattice_angstrom": [[4.014, 4.014, 0.0], [-8.028, 8.028, 0.0], [1.284, 1.457, 39.15]], "species": ["Pt", "Pt", "Pt", "Pt", "Pt", "Pt", "Pt", "Pt", "Pt", "Pt", "Pt", "Pt", "As", "Al", "Al", "Al", "Al", "Al", "Pt", "Pt", "As", "Pt", "Pt", "Pt", "Pt", "As", "As", "Al", "Al", "Al", "Al", "As", "As", "As", "As", "Al", "Al", "Al", "Al", "As", "As", "As", "As", "Al", "Al", "Al", "Al", "As", "As", "As", "As", "Al", "Al", "Al", "Al", "As", "As", "As", "As", "Al", "Al", "Al", "Al", "As", "As", "As", "As", "Al", "Al", "Al", "Al", "As", "As", "As", "As", "Al", "Al", "Al", "Al", "As", "As", "As", "As", "Al", "Al", "Al", "As", "As", "As", "As", "Pt", "Pt", "Pt", "Al", "Pt", "Al", "Pt", "Pt", "Al", "Al", "Al", "Al", "Al", "Pt", "Pt", "Pt", "Pt", "Pt", "Pt", "Pt", "Pt", "Pt", "Pt", "Pt", "Pt", "Pt", "Pt", "Pt", "Pt", "Pt", "Pt", "Pt", "Pt", "Pt", "Pt", "Pt", "Pt", "Pt", "Pt", "Pt", "Pt", "Pt", "Pt"], "cartesian_positions_angstrom": [[1.375, 5.61, -16.619], [-1.33, 8.304, -16.6], [-6.052, 9.01, -16.532], [-4.04, 11.027, -16.55], [-0.661, 3.585, -16.517], [-3.326, 6.283, -16.481], [-5.757, 6.693, -15.034], [-3.75, 8.71, -14.97], [-0.964, 5.909, -14.996], [1.74, 3.198, -14.909], [-0.231, 1.272, -14.866], [-2.957, 4.001, -14.758], [1.396, 5.598, -14.188], [-1.46, 8.255, -14.17], [-3.492, 6.407, -13.952], [-0.593, 3.645, -13.925], [-3.917, 11.007, -13.802], [-5.944, 8.968, -13.79], [-5.499, 5.871, -12.26], [-1.567, 6.434, -12.258], [-3.663, 4.131, -12.23], [2.437, 4.372, -12.306], [0.08, 2.556, -11.718], [-4.269, 9.577, -11.694], [-6.853, 8.136, -11.65], [0.133, 4.952, -11.231], [-3.75, 7.203, -11.206], [1.97, 2.102, -10.087], [-1.682, 1.854, -10.138], [-2.363, 10.065, -9.955], [-1.96, 6.062, -9.798], [-2.033, 3.91, -8.618], [-6.071, 8.073, -8.531], [2.078, 4.004, -8.495], [-1.948, 8.107, -8.462], [0.004, 4.011, -7.157], [-4.022, 8.015, -7.116], [-3.956, 4.017, -7.068], [-8.014, 8.019, -7.041], [-0.003, 2.03, -5.678], [-0.004, 6.002, -5.693], [-4.002, 6.027, -5.676], [-4.012, 10.008, -5.666], [-2.007, 10.034, -4.257], [2.007, 2.007, -4.257], [-2.007, 2.007, -4.257], [-2.007, 6.021, -4.257], [-6.021, 8.028, -2.838], [2.007, 4.014, -2.838], [-2.007, 4.014, -2.838], [-2.007, 8.028, -2.838], [0.0, 8.028, -1.419], [-4.014, 8.028, -1.419], [0.0, 0.0, -1.419], [0.0, 4.014, -1.419], [-4.014, 6.021, 0.0], [-4.014, 10.034, 0.0], [0.0, 2.007, 0.0], [0.0, 6.021, 0.0], [-2.007, 2.007, 1.419], [-2.007, 6.021, 1.419], [-2.007, 10.034, 1.419], [2.007, 2.007, 1.419], [-2.007, 4.014, 2.838], [-2.007, 8.028, 2.838], [-6.021, 8.028, 2.838], [2.007, 4.014, 2.838], [0.0, 0.0, 4.257], [0.0, 4.014, 4.257], [-4.014, 4.014, 4.257], [-4.014, 8.028, 4.257], [-0.0, 1.995, 5.629], [-0.017, 6.036, 5.669], [-3.95, 6.031, 5.687], [-3.962, 10.02, 5.735], [-1.998, 2.017, 7.026], [-6.058, 9.983, 7.06], [-1.881, 9.881, 7.16], [-1.969, 6.137, 7.18], [1.884, 4.011, 8.397], [-6.17, 7.925, 8.504], [-1.99, 4.03, 8.411], [-2.062, 8.047, 8.763], [-4.252, 11.584, 9.861], [-3.893, 3.955, 9.942], [-0.088, 4.051, 9.919], [-5.007, 9.176, 10.333], [0.688, 1.846, 10.807], [-2.75, 5.837, 11.491], [1.135, 5.84, 11.278], [-1.846, 8.167, 11.73], [3.648, 4.098, 12.353], [-0.898, 4.472, 12.363], [-2.616, 10.383, 12.647], [-4.701, 8.566, 12.688], [-3.506, 3.653, 12.746], [1.19, 2.679, 12.98], [-4.281, 5.895, 13.473], [-2.153, 7.769, 14.181], [0.658, 5.027, 14.287], [-6.756, 8.551, 14.395], [-1.232, 3.005, 14.351], [-4.757, 10.478, 14.43], [-1.83, 5.433, 15.103], [0.267, 7.397, 15.13], [-2.381, 10.134, 15.236], [2.927, 4.78, 15.335], [-4.386, 8.075, 15.36], [0.961, 2.771, 15.685], [-2.014, 7.726, 16.784], [-4.037, 5.702, 16.778], [0.522, 5.185, 16.849], [-1.483, 3.145, 16.893], [-4.658, 10.399, 16.938], [-6.734, 8.386, 16.947], [2.918, 4.762, 18.284], [-2.339, 10.046, 18.275], [0.248, 7.445, 18.284], [0.93, 2.769, 18.358], [-4.35, 8.038, 18.284], [-1.76, 5.446, 18.306], [-4.718, 10.43, 19.742], [-2.056, 7.758, 19.76], [0.585, 5.11, 19.746], [-6.723, 8.408, 19.728], [-4.066, 5.746, 19.732], [-1.427, 3.102, 19.746], [-4.404, 8.111, 21.195], [-1.721, 5.436, 21.229], [0.961, 2.739, 21.169], [-2.41, 10.103, 21.203], [0.272, 7.417, 21.188], [2.958, 4.735, 21.152]]}}], "notes_on_the_results": {"notes": ["in all of its cells the two crystals have mixed, so the interface isn't abrupt: the barrier there is that of the mixed layer found, and not of the contact's own crystal and face, and the interface energy includes the heat of that reaction, as far as this thin cell and short search let it go", "the search could add or remove atoms at the chemical potentials given, as if from a reservoir, and the interface energy includes what that gained; had the two crystals been their only source, with pure elements left over, the same cells would give −1.08 J/m², or less if those elements reacted in turn"]}, "run_times": ["structure search with the learned potential PET-MAD, 7 runs (127 to 197 atoms): 439 to 741 s each on 16 vCPUs (AMD EPYC, Intel Xeon).", "r²SCAN relaxation in our DFT code, 4 runs (132 to 169 atoms): 145 to 195 s each on 16 vCPUs (AMD EPYC).", "r²SCAN single point in our DFT code (142 atoms): 1,589 s on 16 vCPUs (AMD EPYC).", "r²SCAN single point in our DFT code (169 atoms): 391 s on 60 vCPUs (Intel Xeon).", "r²SCAN single point in our DFT code, 2 runs (132 to 133 atoms): 131 to 247 s each on 16 vCPUs (AMD EPYC)."]}